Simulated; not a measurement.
{"formula": "Ba2CeNpS6", "space_group": "P2_1/c", "property": "effective masses", "method": {"name": "r²SCAN+rVV10 without spin–orbit coupling or phonons, as the bare bands' conductivity masses, averaged over each edge's carriers at 300 K", "program": "The DFT code and BoltzTraP2 26.3.1", "known_error": "We have no test on magnets or on bands as narrow as its electrons', whose masses depend strongly on the functional, and whose real carriers often hop as small polarons."}, "notes": ["A carrier's mass is the harmonic mean over directions.", "The distance to the next band is the least at one k-point, among the states within 0.1 eV of the edge.", "A density-of-states mass is that of one band with both spins which would hold as many carriers.", "The moments are held in their order, which a real crystal may have lost at 300 K. Another order, even of nearly the same energy, can halve or double a heavy mass.", "Values are capped at 50 mₑ. A heavier mass is only rough, and the interpolation's noise can make it far too light.", "In reality an actinide's 5f bands are much changed by spin–orbit coupling and by correlation, which are left out, so the figures for any edge that is made of them are only a rough guide.", "Coordinates of k are in the reciprocal axes of the conventional cell.", "The remaining notes are on the crystal's structure and ground state.", "r²SCAN leaves the 4f electron of trivalent Ce at the Fermi level, which can make an insulator a metal. A partly filled 4f shell has several states in r²SCAN, and a calculation can end in one that is up to 0.1 eV per atom above the lowest.", "A partly filled 5f shell has several states in r²SCAN, and a calculation can end in one that is up to 0.1 eV per atom above the lowest, with another gap and another ranking of the magnetic orders.", "The ground state's moments on neptunium are the spins alone, without the orbital moments that spin–orbit coupling brings. The real moments on neptunium, and their order, may be quite different, or they may vanish.", "r²SCAN puts the filled 5f levels of neptunium too high and the empty ones too low, so the real gap may be much wider than r²SCAN's.", "With spin–orbit coupling a gap in r²SCAN+rVV10 is usually too narrow, so it needn't be nearer the real one than the gap without.", "r²SCAN+rVV10 can choose the wrong magnetic order, or give one to a crystal that really has none."], "caution": "Some of these results are doubtful; see the notes after them.", "structure": {"cell": {"a": 7.21, "b": 7.482, "c": 12.627, "beta": 124.82}, "sites": [["Ba", "4e", 0.2669, 0.0618, 0.75], ["Ce", "2a", 0, 0, 0], ["Np", "2d", 0.5, 0, 0.5], ["S", "4e", 0.1632, 0.0214, 0.2515], ["S", "4e", 0.2483, 0.7003, 0.0465], ["S", "4e", 0.3481, 0.2035, 0.0464]], "relaxed_in": "r²SCAN+rVV10", "starting_structure": "a calculated one from the Alexandria database"}, "values": {"electron_mass_mₑ": "over 50", "electron_masses_by_direction_mₑ": {"at 2° from a": "over 50", "at 2° from the normal to the ab plane": "over 50", "along b": "over 50"}, "electron_density_of_states_mass_mₑ": 26, "effective_density_of_conduction_states_at_300_K_per_cm3": 3.4e+21, "conduction_bottom_at": "zone-boundary point k = (0.5, 0, −1)", "distance_to_the_next_conduction_band_of_its_spin_eV": 0.0, "distance_to_the_conduction_bottom_of_the_other_spin_eV": 0.03, "hole_mass_mₑ": 2.6, "hole_masses_by_direction_mₑ": {"at 15° from the normal to the ab plane": 1.9, "along b": 2.6, "at 15° from a": 4.4}, "hole_density_of_states_mass_mₑ": 1.7, "effective_density_of_valence_states_at_300_K_per_cm3": 5.7e+19, "valence_top_at": "zone-boundary point k = (0.5, 0, −1)", "distance_to_the_next_valence_band_of_its_spin_eV": 0.0, "distance_to_the_valence_top_of_the_other_spin_eV": 0.62}, "ground_state": {"method": "r²SCAN+rVV10", "program": "dft", "energy_above_hull_meV_per_atom": 8, "magnetic_order": "ferromagnetic", "kind_of_order_is_decided_in_this_method": false}, "notes_on_the_results": {"notes": ["Electrons, whose edge lies at the zone-boundary point k = (0.5, 0, −1): 400 mₑ at 2° from a, 750 at 2° from the normal to the ab plane and 820 along b, with a harmonic mean of 600. Their density-of-states mass, that of one band with both spins which would hold as many carriers as all their valleys do, is 26.3 mₑ. Two bands of one spin meet at the edge, to within 5 meV. The other spin's edge lies about 0.03 eV higher.", "HSE06 puts the conduction bottom at Γ, so the electrons' masses may differ from these.", "The gap of these bands, 0.79 eV, is well under HSE06's, 2.04, so their edges may be other states than the real ones, or have other shapes.", "The conduction band may be cerium's 4f, which r²SCAN misplaces.", "The remaining notes are on the crystal's structure and ground state.", "The magnetic order is undecided, since the lowest states are too close to rank with confidence. The spins lie 7.2 Å or more apart and hardly couple, so they would be paramagnetic at all but the lowest temperatures.", "The gap depends on the order: in r²SCAN+rVV10 and on the same k-points, another state, with opposed spins and no net moment, has a gap that is 0.09 eV wider.", "Its Ce comes out tetravalent, with no moment, which is doubtful in a compound without N, O, F or Cl: in our tests Ce was trivalent in all 30 such compounds that had a gap and a measured structure, though most of their formulas ask for that. So the real crystal, if it exists, may have moments on Ce, and then a narrower gap or none, whatever the method's usual error."]}, "run_times": {"this_property": ["r²SCAN+rVV10 single point with band energies, 5 runs (20 atoms, 80 k-points, spin-polarised): from 5.3 min (bands at 33 k-points) to 13 min (bands at 320 k-points) on 16 vCPUs (Intel Xeon), summing to 41 min.", "BoltzTraP2, band interpolation and Boltzmann transport (20 atoms, 34 bands, 395 irreducible k-points): 8 s on 4 vCPUs (Intel Xeon).", "Together these used 11 vCPU-hours."]}}